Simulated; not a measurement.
{"formula": "C14H11O4Rb", "space_group": "C2/c", "property": "band gap", "method": {"name": "HSE06, without phonons or spin–orbit coupling, but for the values that name the coupling", "program": "dft", "known_error": "In our tests on crystals other than halides to which it gave 4 to 6 eV, HSE06 missed 14 measured band gaps by 0.4 eV on average, nearly always too narrow, and 28 edges of absorption by as much, either way."}, "notes": ["Coordinates of k are in the reciprocal axes of the conventional cell."], "values": {"band_gap_eV": 4.47, "gap_type": "indirect", "valence_top_at": "Γ", "conduction_bottom_at": "zone-boundary point k = (0.5, 0.5, 0)", "least_direct_gap_eV": 4.7, "least_direct_gap_at": "Γ", "band_gap_with_spin_orbit_eV": 4.47}, "structure": {"cell": {"a": 28.891, "b": 3.753, "c": 11.281, "beta": 94.77}, "sites": [["Rb", "4e", 0, 0.4012, 0.25], ["H", "4a", 0, 0, 0], ["H", "8f", 0.1034, 0.0108, 0.7165], ["H", "8f", 0.1377, 0.3988, 0.8803], ["H", "8f", 0.183, 0.1144, 0.302], ["H", "8f", 0.218, 0.4677, 0.4668], ["H", "8f", 0.2406, 0.3856, 0.1777], ["C", "8f", 0.0687, 0.1028, 0.9858], ["C", "8f", 0.1159, 0.1843, 0.0423], ["C", "8f", 0.1284, 0.1079, 0.1617], ["C", "8f", 0.1483, 0.3377, 0.9724], ["C", "8f", 0.1733, 0.1793, 0.2096], ["C", "8f", 0.1929, 0.4116, 0.021], ["C", "8f", 0.2056, 0.3306, 0.1397], ["O", "8f", 0.0376, 0.0062, 0.0563], ["O", "8f", 0.0602, 0.1295, 0.8766]], "relaxed_in": "r²SCAN+rVV10", "starting_structure": "a measured one from the Crystallography Open Database"}, "ground_state": {"method": "r²SCAN+rVV10", "program": "dft", "energy_above_hull_meV_per_atom": 145, "band_gap_eV": 3.71, "magnetic_order": "none"}, "notes_on_the_results": {"notes": ["Spin–orbit coupling doesn't change the gap in r²SCAN on this structure, and so is taken not to change HSE06's.", "The remaining notes are on the crystal's structure and ground state.", "Its volume ends 5% smaller than in the measured structure from which it began. The calculation leaves out thermal and zero-point expansion."]}, "run_times": {"this_property": ["HSE06 single point with band energies (60 atoms, 10 k-points, bands at 6 k-points): 31 s on 16 vCPUs (AMD EPYC).", "r²SCAN single point, 2 runs (60 atoms): 8 s (24 k-points) and 18 s (80 k-points) on 16 vCPUs (AMD EPYC).", "r²SCAN single point with band energies, 2 runs (60 atoms, 24 k-points): 11 s (bands at 18 k-points) and 19 s (bands at 63 k-points) on 16 vCPUs (AMD EPYC).", "r²SCAN+SOC single point with band energies (60 atoms, 24 k-points, with a search for the band edges over many further k-points): 35 s on 16 vCPUs (AMD EPYC).", "Together these used 33 vCPU-minutes.", "Of these, the runs added for a study of the band edges with spin–orbit coupling (methods run: r²SCAN, r²SCAN+SOC) used 24 vCPU-minutes.", "A calculation may also rest on runs that weren't added for it."]}}